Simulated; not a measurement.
{"formula": "Cu3P2S8", "space_group": "P-3m1", "property": "magnetic ground state among collinear orders", "method": {"name": "r²SCAN+rVV10", "program": "dft", "known_error": "On metals with no moment on V to Ni or in an f shell in our tests, it told rightly whether a magnet has a net moment or is an antiferromagnet in 4 of 7, gave moments to 7 of 18 that have no magnetic order, and made weak magnets' moments several times too large. Its competing phases and elements may have used any of our builds. Put on one zero, their energies agreed within 0.13 meV per atom in nine of ten, but about one magnetic run in fifty ended in another state."}, "notes": ["The moments are spins alone, and a site's is that within a sphere whose radius is about 0.4 of its atom's shortest bond.", "A label such as S1 counts that element's sites, in the structure's order.", "r²SCAN+rVV10 can give a metal moments that are too large, or that the real one lacks, and can choose the wrong order."], "caution": "Some of these results are doubtful; see the notes after them.", "values": {"magnetic_order": "ferromagnetic", "kind_of_order_is_decided_in_this_method": false, "net_moment_μB_per_formula_unit": 3.0, "magnetisation_T": 0.13, "site_moments_μB": {"Cu": 0.42, "S1": 0.04, "S2": 0.16}, "spin_polarisation_at_fermi_level_percent": -8, "list_of_orders": [{"order": "parallel spins", "energy_meV_per_magnetic_atom": 0}, {"order": "spins opposed in none of the Cu–Cu pairs at 3.65 Å, all at 5.90 Å and none at 6.32 Å", "energy_meV_per_magnetic_atom": 0.6}, {"order": "spins opposed in 1/3 of the Cu–Cu pairs at 3.65 Å, none at 5.90 Å and 2/3 at 6.32 Å", "energy_meV_per_magnetic_atom": 1.1}, {"order": "spins opposed in 2/3 of the Cu–Cu pairs at 3.65 Å, all at 5.90 Å and 1/3 at 6.32 Å", "energy_meV_per_magnetic_atom": 6.6}]}, "structure": {"cell": {"a": 7.296, "c": 5.901}, "sites": [["Cu", "3e", 0.5, 0, 0], ["P", "2d", "1/3", "2/3", 0.367], ["S", "2d", "1/3", "2/3", 0.7001], ["S", "6i", 0.1855, 0.8145, 0.2136]], "relaxed_in": "r²SCAN+rVV10", "starting_structure": "a calculated one from the Open Quantum Materials Database"}, "ground_state": {"method": "r²SCAN+rVV10", "program": "dft", "energy_above_hull_meV_per_atom": 64}, "notes_on_the_results": {"notes": ["By their coarse meshes of k-points, the list's energies can be several meV off.", "The polarisation is averaged over about 0.1 eV, and is negative since it favours the minority spin.", "The crystal's relaxation moved far from the starting structure.", "The crystal's strongest bonds, judged by their lengths, formed layers before its relaxation, and now form a three-dimensional network.", "The magnetic order is undecided, since the lowest states are too close to rank with confidence. One of them has opposed spins and no net moment, and the values are for another.", "This is the lowest state found from 13 collinear starts. The list's distances and energies, per Cu, are from rougher runs with fewer k-points, on the structure relaxed from parallel spins. With the full k-points, and relaxed only where that promised a gain, the best other state lies 0.6 meV per Cu higher. The gap depends on the order: in r²SCAN+rVV10 and on the same k-points, another state, with opposed spins and no net moment, has a gap of 0.27 eV. The list leaves out further states, from +7.5 up.", "It isn't a half-metal: the minority spin has a gap of 0.65 eV, but the bands that touch have opposite spins.", "The ground state's bands, in r²SCAN+rVV10, touch or overlap only slightly, and that functional can close a real gap."]}}